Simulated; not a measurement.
{"formula": "Sr2Ag3GaAl4", "space_group": "P-4m2", "property": "relaxed structure and formation energy", "method": {"name": "r²SCAN", "program": "dft", "known_error": "On alloys and other crystals with few anions or none in our tests, it missed measured formation enthalpies by 0.05 eV per atom and volumes by 1.5% on average. Its competing phases and elements may have used any of our builds. Put on one zero, their energies agreed within 0.13 meV per atom in nine of ten, but about one magnetic run in fifty ended in another state."}, "notes": ["A learned potential took the relaxation's first steps, and DFT finished it. No distortion of lower symmetry was looked for, except any that an order of spins or orbitals brings, so the crystal may be unstable against one.", "The hull is built from a list of measured and predicted phases of these elements, in the same method. Most of those were relaxed by a learned potential and then loosely by DFT, which in a few left the potential's cell as it was.", "In our tests the cohesive energies of 22 transition metals missed by 0.4 eV per atom on average, and a compound carries its elements' errors in proportion.", "The states at the Fermi level are averaged over about 0.1 eV.", "A label such as Ag1 counts that element's sites, in the structure's order.", "The formation energy is relative to fcc Sr (ferromagnetic in r²SCAN, unlike the real metal; the moments lower that metal by about 8 meV per Sr atom), fcc Ag, α-Ga and fcc Al.", "Our list of phases has no other structure of this formula, so none was compared."], "values": {"formation_energy_eV_per_atom": -0.294, "energy_above_hull_meV_per_atom": 52, "cohesive_energy_eV_per_atom": 3.23, "band_gap_eV": 0.0, "states_at_fermi_level_per_eV_per_atom": 0.43, "unenhanced_sommerfeld_coefficient_mJ_per_K2_per_mol_of_atoms": 1.02, "density_g_per_cm3": 5.16, "volume_Å3_per_atom": 21.76, "magnetic_order": "none", "dimensions_of_bonding": 3, "is_polar": false, "nearest_neighbours_Å": {"Ag–Al": 2.63, "Ga–Al": 2.65, "Sr–Al": 3.39}, "neighbours": {"Sr": "8 Al (4 at 3.39 and 4 at 3.57 Å), 6 Ag (4 at 3.40 and 2 at 3.53 Å) and 2 Ga at 3.53 Å", "Ag1": "4 Al at 2.65 Å, 4 Ga at 3.13 Å and 4 Sr at 3.53 Å [distorted cuboctahedron]", "Ag2": "5 Al (1 at 2.63 and 4 at 2.65 Å) and 4 Sr at 3.40 Å", "Ga": "4 Al at 2.65 Å, 4 Ag at 3.13 Å and 4 Sr at 3.53 Å [distorted cuboctahedron]", "Al1 and Al2": "4 Ag at 2.65 Å, 4 Al at 3.13 Å and 4 Sr at 3.57 Å [distorted cuboctahedron]", "Al3": "3 Ag (1 at 2.63 and 2 at 2.65 Å), 2 Ga at 2.65 Å and 4 Sr at 3.39 Å"}, "lowest_mixture_of_other_formulas": [{"formula": "SrAg2Al3", "space_group": "P6/mmm", "share_of_atoms": 0.8, "formation_energy_eV_per_atom": -0.302, "structure_is_from": "Alexandria"}, {"formula": "SrGa2", "space_group": "P6/mmm", "share_of_atoms": 0.15, "formation_energy_eV_per_atom": -0.602, "structure_is_from": "the Materials Project"}, {"formula": "SrAg2", "space_group": "Imma", "share_of_atoms": 0.05, "formation_energy_eV_per_atom": -0.287, "structure_is_from": "the Materials Project"}], "energy_above_that_mixture_meV_per_atom": 52}, "structure": {"cell": {"a": 4.425, "c": 11.111}, "sites": [["Sr", "2g", 0, 0.5, 0.248], ["Ag", "1a", 0, 0, 0], ["Ag", "2g", 0, 0.5, 0.6321], ["Ga", "1b", 0.5, 0.5, 0], ["Al", "1c", 0.5, 0.5, 0.5], ["Al", "1d", 0, 0, 0.5], ["Al", "2g", 0, 0.5, 0.8688]], "relaxed_in": "r²SCAN", "before_relaxation": {"source": "a calculated one from the Alexandria database", "space_group": "P-4m2", "cell": {"a": 4.443, "c": 11.21}, "sites": [["Sr", "2g", 0, 0.5, 0.2489], ["Ag", "1a", 0, 0, 0], ["Ag", "2g", 0, 0.5, 0.6326], ["Ga", "1b", 0.5, 0.5, 0], ["Al", "1c", 0.5, 0.5, 0.5], ["Al", "1d", 0, 0, 0.5], ["Al", "2g", 0, 0.5, 0.8674]]}}, "notes_on_the_results": {"notes": ["No lower state came from starting with parallel spins."]}, "run_times": {"relaxation_and_ground_state": ["The learned potential PET-MAD, first guess at the structure, which DFT may not use (10 atoms): 17 s on 4 vCPUs (AMD EPYC).", "r²SCAN single point, 5 runs (10 atoms): from 9 s (144 k-points, light settings) to 20 s (384 k-points) on 4 vCPUs (AMD EPYC), summing to 76 s.", "r²SCAN relaxation, 2 runs (10 atoms, 4 steps): 7 s (196 k-points) and 10 s (384 k-points) on 16 vCPUs (AMD EPYC).", "r²SCAN single point with band energies (10 atoms, 196 k-points, bands at 121 k-points): 13 s on 16 vCPUs (AMD EPYC).", "Together these used 14 vCPU-minutes."]}}